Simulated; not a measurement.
{"formula": "In7AlP8", "space_group": "F-43m", "property": "surface energy and band edges", "of": {"face": "(1 0 0)", "termination": "half a plane of In, with 4 P at 1.49 Å beneath it as cut"}, "method": {"name": "r²SCAN+rVV10 on a slab, with HSE06 for the band edges that are marked so", "program": "dft", "known_error": "In our tests on ten faces, ionisation energies were on average 0.4 eV off in HSE06 and 0.8 in r²SCAN, and up to 1.1 and 1.7 too low (MgO), and seven faces' affinities 0.3 and 0.4 eV off on average, and up to 0.9 and 1.2; the surface energy is untested."}, "notes": ["The cut leaves half of one plane on each side, and a face that ends in a whole plane can have very different values.", "The cut breaks 11.8 In–P (2.53 to 2.56 Å) bonds per nm², for the two new faces together.", "The slab is bare and stoichiometric. A learned potential (PET-OMat) chose its cut and starting positions, from which r²SCAN+rVV10 relaxed it, with its middle held. A reconstruction may have been missed.", "The remaining notes are on the crystal's structure and ground state.", "The gap in r²SCAN+rVV10 is typically 20 to 30% too narrow, by our tests."], "caution": "Some of these results are doubtful; see the notes after them.", "values": {"surface_energy_J_per_m2": 1.11, "ionisation_energy_eV": 4.96, "electron_affinity_eV": 3.61, "ionisation_energy_hse06_eV": 5.11, "electron_affinity_hse06_eV": 3.4, "gap_at_face_eV": 1.35, "tensile_surface_stress_averaged_over_directions_N_per_m": 0.1, "outer_atoms_move_out_from_slab_middle_A": {"In": -1.12}}, "structure": {"cell": {"a": 11.663}, "sites": [["In", "4a", 0, 0, 0], ["In", "24g", 0.0006, 0.25, 0.25], ["Al", "4b", 0.5, 0.5, 0.5], ["P", "16e", 0.3806, 0.3806, 0.3806], ["P", "16e", 0.875, 0.875, 0.875]], "relaxed_in": "r²SCAN+rVV10", "starting_structure": "an ordered model of a disordered alloy, made by putting other elements into a structure from the Materials Project or the Crystallography Open Database and relaxing it with the learned potential PET-OMat", "slab": {"atoms": 48, "thickness_A": 17.5, "surface_cell": {"a": 8.25, "b": 8.25, "gamma": 90.0}}}, "ground_state": {"method": "r²SCAN+rVV10", "program": "dft", "energy_above_hull_meV_per_atom": 9, "magnetic_order": "none"}, "notes_on_the_results": {"notes": ["Relaxing moves In atoms by up to 1.1 Å, so the values are of a face that has rearranged, and may no longer end as it was cut.", "The final run, on a finer mesh than the relaxation's, leaves forces of up to 0.10 eV/Å, so the moves are rough."]}, "run_times": {"this_property": ["The learned potential PET-OMat, first guess at the structure, which DFT may not use (16 atoms): 8 s on 4 vCPUs (Intel Xeon).", "The learned potential PET-OMat, screening and relaxations of candidate slabs, 4 runs (at most 128 atoms): from 1.9 min (1 face) to 6.1 min (7 faces) on 16 vCPUs, summing to 13 min.", "r²SCAN+rVV10 single point, 21 runs: from 13 s (48 atoms, 9 k-points, cell with vacuum) to 12 min (160 atoms, 16 k-points, cell with vacuum) on 16 vCPUs (AMD EPYC), summing to 49 min.", "r²SCAN+rVV10 single point, 6 runs: from 13 s (16 atoms, 36 k-points) to 31 s (32 atoms, 24 k-points) on 4 vCPUs (AMD EPYC), summing to 2.2 min.", "r²SCAN+rVV10 relaxation in a fixed cell, 4 runs (4 k-points, cell with vacuum): from 14 s (32 atoms, 5 steps) to 47 s (80 atoms, 4 steps) on 16 vCPUs (AMD EPYC), summing to 1.8 min.", "r²SCAN+rVV10 single point with band energies, 2 runs (cell with vacuum): 27 s (48 atoms, 9 k-points, bands at 11 k-points) and 1.8 min (80 atoms, 6 k-points, bands at 14 k-points) on 16 vCPUs (AMD EPYC).", "r²SCAN+rVV10 single point with band energies, 2 runs (16 atoms, bands at 1 k-point): 7 s (16 k-points) and 8 s (4×4×4 k-mesh) on 4 vCPUs (AMD EPYC).", "HSE06 single point (16 atoms, 4×4×4 k-mesh): 32 s on 16 vCPUs (AMD EPYC).", "HSE06 single point, 2 runs (4 k-points, cell with vacuum): 6.0 min (32 atoms) and 19 min (48 atoms) on 16 vCPUs (AMD EPYC).", "Together these used 24 vCPU-hours.", "These runs were for 7 cuts of its faces together."]}}